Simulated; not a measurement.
{"formula": "Ba2IrO4", "space_group": "I4/mmm", "property": "lattice thermal conductivity", "of": {"temperature_K": 300}, "method": {"name": "harmonic phonons by finite displacements in r²SCAN", "program": "Our DFT code for the forces and phonopy 4.13 for the interpolation, with our own scripts for the force constants and sums", "known_error": "In our tests of r²SCAN, 11 of 136 crystals with a measured structure had an imaginary mode, and in 7 crystals whose lowest mode was at 20i to 73i cm⁻¹, VASP's lay within 9 cm⁻¹ of it."}, "notes": ["The electrons are smeared by 0.15 eV, which weakens any anomaly that comes from the Fermi surface.", "The k-points can move a metal's low modes far: in our tests a denser mesh raised one by half in one metal, and made a large imaginary one real in another.", "The spectrum is that of this magnetic state, and weak moments that the real metal lacks could hide an instability.", "Wavevectors q are in the reciprocal axes of the conventional cell.", "The values leave out spin–orbit coupling.", "The remaining notes are on the crystal's structure and ground state.", "Without a U, r²SCAN can turn an insulating oxide or halide with moments into a metal.", "The magnetic orders were compared without spin–orbit coupling, which is strong on Ir, and can change which is lowest.", "r²SCAN can give a metal moments that are too large, or that the real one lacks, and can choose the wrong order."], "caution": "Some of these results are doubtful; see the notes after them.", "values": {"conductivity_W_per_m_K": null}, "structure": {"cell": {"a": 4.013, "c": 13.364}, "sites": [["Ba", "4e", 0, 0, 0.3547], ["Ir", "2a", 0, 0, 0], ["O", "4c", 0, 0.5, 0], ["O", "4e", 0, 0, 0.1544]], "relaxed_in": "r²SCAN", "starting_structure": "a calculated one from the Materials Project"}, "ground_state": {"method": "r²SCAN", "program": "our DFT code", "energy_above_hull_meV_per_atom": 14, "magnetic_order": "ferromagnetic", "kind_of_order_is_decided_in_this_method": false}, "notes_on_the_results": {"notes": ["No conductivity was calculated, since the Boltzmann equation needs every phonon to be real.", "There are imaginary modes at 1 of the 4 wavevectors that were calculated. The lowest calculated mode is 103i cm⁻¹ at q = (1/2, 1/2, 0). It has 100% of its kinetic energy on O, and moves the atoms mostly perpendicular to c. O moves furthest. So in r²SCAN the crystal would distort at 0 K, but that functional can invent such a mode in a magnetic metal. In our test it gave a stable ferromagnet (hcp Co) a mode of about 250i cm⁻¹ in two codes, where PBEsol has a real one at 266 cm⁻¹.", "The remaining notes are on the crystal's structure and ground state.", "The magnetic order is undecided, since the lowest states are too close to rank with confidence.", "Spin–orbit coupling takes the ground state's largest spin moment from 0.41 to 0.21 μB."]}, "run_times": {"this_property": ["Our DFT code, r²SCAN single point (7 atoms, 800 k-points, spin-polarised): 32 s on 4 vCPUs (Intel Xeon).", "Our DFT code, r²SCAN single point, 24 runs (spin-polarised): from 62 s (7 atoms, 800 k-points) to 3.7 min (14 atoms, 400 k-points) on 16 vCPUs, summing to 53 min.", "phonopy, phonon spectrum and thermal properties from given force constants (7 atoms): 2 s on 4 vCPUs (AMD EPYC).", "phonopy, phonon density of states from given force constants (7 atoms): 2 s on 4 vCPUs (AMD EPYC).", "Together these used 14 vCPU-hours."]}}